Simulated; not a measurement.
{"formula": "C32H36Cl2N4O4Ru", "space_group": "P-1", "property": "orbital make-up of the electronic states", "method": {"name": "r²SCAN+rVV10, with Löwdin's projections of the states", "program": "our DFT code", "known_error": "In our tests on 61 crystals, our DFT code and VASP agreed within 0.05 eV on a centre and 1 point on a share nine times in ten, but another choice of orbitals often changes a share by 10 to 60% of itself, and typically moves a centre by 0.1 eV, or by 0.3 for an early metal's d and 0.7 for a metal's p."}, "notes": ["Our DFT code projects the states on free atoms' orbitals, made orthogonal by Löwdin's method, and our own script averages over energy, so counts and shares are approximate.", "A shell's centre is the mean energy of the middle 80% of its filled states, over all its element's atoms, and its marks are the means around their 10% and 90% points. Its count includes its share of the bonds, so a formally empty shell has one too.", "What a shell has below the lowest energy that is counted, as in the 2s bands of N, O and F, is left out, so its count can be short.", "Energies are from the valence-band top, and states are counted down to −12 eV. A shell may have gaps between its marks, so its centre is a mean and needn't be a level. Weight in a distant band can pull a mark far out, and the centre too.", "The shares of the highest filled and the lowest empty state are means over any states that are degenerate with them. Those within 0.3 eV can differ, since a flatter band nearby can outweigh that state.", "The rest of the states lies in shells that aren't named, such as most elements' outer s, or in no orbital, as between the atoms. Most metals' empty p shells aren't projected on, so their neighbours' counts and shares take in part of that weight."], "caution": "The crystal's structure or ground state is in some doubt; see the notes after the results.", "structure": {"cell": {"a": 8.543, "b": 8.813, "c": 10.109, "alpha": 91.37, "beta": 104.85, "gamma": 93.76}, "sites": [["N", "2i", 0.0527, 0.2068, 0.1093], ["N", "2i", 0.2425, 0.9897, 0.1005], ["H", "2i", 0.0161, 0.7524, 0.458], ["H", "2i", 0.0532, 0.4397, 0.8399], ["H", "2i", 0.0598, 0.8029, 0.6339], ["H", "2i", 0.1416, 0.675, 0.9876], ["H", "2i", 0.1282, 0.6299, 0.5799], ["H", "2i", 0.1547, 0.0215, 0.4389], ["H", "2i", 0.2056, 0.5696, 0.346], ["H", "2i", 0.222, 0.0533, 0.6176], ["H", "2i", 0.2405, 0.9821, 0.858], ["H", "2i", 0.2664, 0.336, 0.6215], ["H", "2i", 0.3676, 0.055, 0.5179], ["H", "2i", 0.3704, 0.3404, 0.3687], ["H", "2i", 0.3501, 0.4265, 0.9264], ["H", "2i", 0.3758, 0.5084, 0.6906], ["H", "2i", 0.4151, 0.0899, 0.2704], ["H", "2i", 0.3901, 0.8253, 0.3032], ["H", "2i", 0.4583, 0.3826, 0.5921], ["H", "2i", 0.4887, 0.3019, 0.1354], ["Ru", "1a", 0, 0, 0], ["C", "2i", 0.019, 0.4625, 0.1775], ["C", "2i", 0.0312, 0.6687, 0.9055], ["C", "2i", 0.1073, 0.7478, 0.556], ["C", "2i", 0.1632, 0.4683, 0.2803], ["C", "2i", 0.197, 0.2149, 0.2069], ["C", "2i", 0.253, 1.002, 0.5289], ["C", "2i", 0.2541, 0.3423, 0.2944], ["C", "2i", 0.2603, 0.8341, 0.5446], ["C", "2i", 0.295, 0.0907, 0.2007], ["C", "2i", 0.3476, 0.8749, 0.0915], ["C", "2i", 0.3803, 0.8385, 0.9656], ["C", "2i", 0.3885, 0.3887, 0.6683], ["C", "2i", 0.4218, 0.7991, 0.2084], ["C", "2i", 0.4348, 0.342, 0.9201], ["C", "2i", 0.4684, 0.3095, 0.7949], ["C", "2i", 0.4887, 0.728, 0.9622], ["O", "2i", 0.3147, 0.9047, 0.8476], ["O", "2i", 0.3828, 0.7696, 0.5444], ["Cl", "2i", 0.0485, 0.1265, 0.8045]], "relaxed_in": "r²SCAN+rVV10", "starting_structure": "a measured one from the Crystallography Open Database"}, "values": {"filled_shells": {"N 2p": {"electrons_per_atom": 3.3, "centre_eV": -6.0, "lower_mark_eV": -9.9, "upper_mark_eV": -3.1}, "H 1s": {"electrons_per_atom": 0.6, "centre_eV": -6.36, "lower_mark_eV": -9.7, "upper_mark_eV": -4.3}, "Ru 4d": {"electrons_per_atom": 6.7, "centre_eV": -1.52, "lower_mark_eV": -5.8, "upper_mark_eV": 0.0}, "C 2p": {"electrons_per_atom": 2.7, "centre_eV": -5.89, "lower_mark_eV": -9.5, "upper_mark_eV": -2.3}, "O 2p": {"electrons_per_atom": 4.6, "centre_eV": -5.15, "lower_mark_eV": -9.2, "upper_mark_eV": -1.6}, "Cl 3p": {"electrons_per_atom": 5.5, "centre_eV": -2.96, "lower_mark_eV": -4.6, "upper_mark_eV": -1.9}}, "shares_within_0.3_eV_of_the_valence_band_top_percent": {"Ru 4d": 73, "Cl 3p": 14, "C 2p": 11, "N 2p": 1, "the rest": 1}, "shares_within_0.3_eV_of_the_conduction_band_bottom_percent": {"C 2p": 63, "N 2p": 31, "Cl 3p": 1, "O 2p": 1, "the rest": 3}, "shares_of_the_highest_filled_state_percent": {"Ru 4d": 73, "Cl 3p": 14, "C 2p": 10, "N 2p": 1, "the rest": 1}, "shares_of_the_lowest_empty_state_percent": {"C 2p": 62, "N 2p": 33, "Cl 3p": 1, "O 2p": 1, "the rest": 3}}, "ground_state": {"method": "r²SCAN+rVV10", "program": "our DFT code", "energy_above_hull_meV_per_atom": 177, "magnetic_order": "none"}, "notes_on_the_results": {"notes": ["The remaining notes are on the crystal's structure and ground state.", "Its volume ends 8% smaller than in the measured structure from which it began. The calculation leaves out thermal and zero-point expansion.", "In our tests on crystals of molecules, so narrow a gap in r²SCAN+rVV10 was typically 25 to 40% narrower than HSE06's."]}, "run_times": {"this_property": ["Our DFT code, r²SCAN+rVV10 single point with density of states (79 atoms, 3×3×3 k-mesh, 294-point k-mesh for the density of states): 6.7 min on 16 vCPUs (Intel Xeon)."]}}